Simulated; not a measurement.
{"formula": "NaMn(SeO4)2", "space_group": "C2/m", "property": "electric field gradients and quadrupole couplings", "method": {"name": "r²SCAN", "program": "dft", "known_error": "In our tests on 74 crystals, none a known magnet or with a U, 83 quadrupole couplings lay typically 10% from the measured ones, but small ones can be far off, and in four salts with nearly degenerate d orbitals Fe's Mössbauer splittings were mostly 1.6 to 3 times too large."}, "notes": ["The gradients are for atoms at rest. Vzz is the tensor's principal value of largest size. A coupling is the size of eQVzz/h, for the isotope's tabulated quadrupole moment Q (Stone, IAEA, INDC(NDS)-0833, 2021). A site's number counts its element's sites in the structure's order.", "The gradients are those of the magnetic state, whose order, uneven filling of the orbitals or slight distortion can give a site a gradient or an asymmetry that the structure's symmetry forbids. Where it makes a site's atoms differ, the largest is given. An NQR line leaves out the hyperfine field of that order, which would split it.", "The remaining notes are on the crystal's structure and ground state.", "r²SCAN can choose the wrong magnetic order, or give one to a crystal that really has none."], "caution": "Some of these results are doubtful; see the notes after them.", "structure": {"cell": {"a": 7.973, "b": 5.529, "c": 7.171, "beta": 94.07}, "sites": [["Na", "2a", 0, 0, 0], ["Mn", "2c", 0, 0, 0.5], ["Se", "4i", 0.3683, 0, 0.7292], ["O", "4i", 0.2345, 0, 0.5375], ["O", "4i", 0.2853, 0, 0.9267], ["O", "8j", 0.0137, 0.2556, 0.2893]], "relaxed_in": "r²SCAN", "starting_structure": "a calculated one, made by putting other elements into a structure from the Materials Project or the Crystallography Open Database and relaxing it with the learned potential PET-OMat"}, "values": {"sites": {"Na": {"Vzz_1e21_V_per_m2": -1.05, "asymmetry": 0.45, "Vzz_axis": "at 26° to its shortest bond (to O)", "isotope": "23Na", "quadrupole_coupling_size_MHz": 2.63, "highest_NQR_line_MHz": 1.36}, "Mn": {"Vzz_1e21_V_per_m2": 5.94, "asymmetry": 0.11, "isotope": "55Mn", "quadrupole_coupling_size_MHz": 47.4, "highest_NQR_line_MHz": 14.2}, "Se": {"Vzz_1e21_V_per_m2": -6.39, "asymmetry": 0.98}, "O1": {"Vzz_1e21_V_per_m2": 16.9, "asymmetry": 0.47, "isotope": "17O", "quadrupole_coupling_size_MHz": 10.5, "highest_NQR_line_MHz": 3.02}, "O2": {"Vzz_1e21_V_per_m2": 18.4, "asymmetry": 0.14, "isotope": "17O", "quadrupole_coupling_size_MHz": 11.4, "highest_NQR_line_MHz": 3.4}, "O3": {"Vzz_1e21_V_per_m2": 17.6, "asymmetry": 0.2, "isotope": "17O", "quadrupole_coupling_size_MHz": 10.9, "highest_NQR_line_MHz": 3.24}}}, "ground_state": {"method": "r²SCAN", "program": "dft", "energy_above_hull_meV_per_atom": 54, "magnetic_order": "antiferromagnetic"}, "notes_on_the_results": {"notes": ["Where the asymmetry is near 1, Vzz's sign and axis say little.", "The remaining notes are on the crystal's structure and ground state.", "Without a U, the gap in r²SCAN of a compound with moments on an open d shell can be several times too narrow."]}, "run_times": {"this_property": ["r²SCAN single point with electric field gradients (24 atoms, 128 k-points, spin-polarised): 23 s on 16 vCPUs (Intel Xeon)."]}}